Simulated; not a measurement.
{"material": "amorphous Be₀.₉Ta₀.₁O₁.₁₅ on 4H-SiC", "family": "amorphous insulators on GaN and silicon carbide", "design": {"channel": "4H-SiC", "host": "Be", "guest": "Ta", "share": 0.1, "nitrogen": 0}, "what": "band alignment of amorphous Be₀.₉Ta₀.₁O₁.₁₅ on 4H-SiC(0001)", "method": "The line-up is the mean of 10 stacks in r²SCAN, and the insulator's edges are the median of 6 vibrating cells in dielectric-dependent PBE0. All were quenched with the learned potential PET-MAD. The channel's edges are HSE06's, with spin–orbit coupling. The code is our DFT code, but for the channel's lattice and spin–orbit shift and the permittivity, which are VASP's. The interfaces are abrupt, with no interlayer. A stack has a gap if r²SCAN gives it over 0.3 eV at its one k-point. The others are averaged in, and the barriers are unsound if they are the majority. The optical permittivity is from r²SCAN in VASP.", "check_against_measurements": {"summary": "Barriers for holes were compared with 18 photoemission values from three groups, mostly of simple oxides on GaN. A change of insulator within one group's values was 0.63 eV off, against 1.03 eV for predicting no change, but among the metal oxides alone it was hardly better than predicting no change. Barriers for electrons failed the same check (1.6 eV off, no better than no change), and oxynitrides, the interface's own dipole and the other properties are unchecked.", "properties": {"barrier for holes": {"bar": "missed, with an error in a change of 0.63 eV, where 0.5 was allowed and predicting no change gives 1.03", "least_change_taken_as_resolved": "0.65 eV"}}, "failed": {"barrier for electrons": "an error in a change of 1.63 eV, against a bar of 0.50 and 1.60 for predicting no change"}}, "known_limit": "Against 12 measured cases on GaN and SiC, ten of this method's conduction edges were within about 0.8 eV, as often high as low. MgO's was about 3 eV too low, and that of an oxide of Al and Ti 1.5 eV too high. So a change in the barrier for electrons between insulators was no better than predicting none.", "caveats": ["By our own rule, a cell is partly crystallised if its cations' strongest Bragg peak is over half a perfect crystal's. Glassy ones have 0.15 to 0.4 of it, and some lie between.", "The hybrid's gaps of these glasses can miss those of real films by about 2 eV either way. Silica's is 9.9 eV against a measured 8.9 (Afanas'ev and Stesmans, 2000), and MgO's barriers on GaN are 2.3 eV for holes and 0.1 for electrons, against a measured 1.2 and 2.8 (Supardan and colleagues, 2019)."], "percent_of_stacks_with_a_gap": 100.0, "channel_gap_ev": 3.137, "values": {"electron_barrier_ev": 1.791, "hole_barrier_ev": 2.656, "insulator_gap_ev": 7.584, "density_g_cm3": 3.416, "optical_permittivity": 2.841}, "standard_errors_of_sampling": {"electron_barrier_ev": 0.113, "hole_barrier_ev": 0.08, "insulator_gap_ev": 0.118, "density_g_cm3": 0.033, "optical_permittivity": 0.011}, "partly_crystallised_but_counted_with_the_rest": {"stacks": "0 of 10", "cells_of_the_glass": "0 of 6"}, "definitions": "The barrier for holes is the channel's valence edge less the insulator's, and that for electrons is the insulator's conduction edge less the channel's. By our own rule, the glass's valence edge passes over one filled level for every 20 anions, which in oxides usually puts it 0.2 to 0.7 eV under the highest, and with nitrogen can put it further. Its conduction edge passes over up to as many empty levels that are spread over fewer than ten atoms.", "run_times": ["r²SCAN and HSE06 on the channel's crystal in our DFT code (8 atoms): 8 s on 16 vCPUs (Intel Xeon).", "melt, quench and vibrations of the glass with PET-MAD, 6 runs (139 atoms): 3,179 to 5,063 s each on 4 vCPUs (AMD EPYC).", "r²SCAN relaxation of the glass in our DFT code, 6 runs (139 atoms): 66 to 471 s each on 16 vCPUs (AMD EPYC, Intel Xeon).", "levels of the glass in our DFT code, once with HSE06 and twice with dielectric-dependent PBE0, 6 runs (139 atoms): 142 to 279 s each on 16 vCPUs (AMD EPYC, Intel Xeon).", "melt and quench of the insulator on the channel with PET-MAD, 10 runs (309 atoms): 1,184 to 1,861 s each on 16 vCPUs (AMD EPYC, Intel Xeon).", "r²SCAN relaxation of the stack in our DFT code, 10 runs (405 atoms): 203 to 634 s each on 16 vCPUs (Intel Xeon)."]}